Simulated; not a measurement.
{"formula": "Ba3TiS5", "space_group": "I4/mcm", "property": "point defect", "of": {"defect": "Nb on Ti's site"}, "method": {"name": "DD-RSH-CAM supercell at one k-point, with the atoms held where r²SCAN+rVV10 left them after a search in PBEsol, and corrected for its size", "program": "VASP 6.6.1, with our DFT code for the band gap and the permittivities, and pydefect 0.10.1 for the correction", "known_error": "Seventeen donors' levels were 0.19 eV from measured ones on average, but the six deeper than 0.1 eV were 0.4 off and the worst 1.7."}, "notes": ["Charges from +1 to −1 were calculated, in a supercell of 72 atoms whose images lie 11.9 Å apart. There, at one mean-value k-point, away from Γ, VASP relaxed ten defect structures with PBEsol, and then, with r²SCAN+rVV10, the best at each charge that the defect held. A relaxation stops, often at its first step in the second functional, once it is predicted to gain under 4 meV more in the first or 8 meV in the second, and that gain is counted. One that runs out of steps may have up to 50 meV left. The size correction (after Kumagai and Oba) uses a static permittivity of 14 to 24 by axis.", "VASP then ran DD-RSH-CAM on four of the defect's structures and on the perfect cell, with the atoms held. Those are the states that were stable in r²SCAN or might become so, with any other spin that lay lowest in PBEsol but that neither of the two could hold, and the hybrid hasn't tested any other charge. The valence-band top is the perfect cell's highest level, moved by r²SCAN's step from its k-point to the true top, and the gap of 2.7 eV is DD-RSH-CAM's by our DFT code. DD-RSH-CAM's share of exact exchange falls from 100% at short range to 18% at long range, which is the inverse of the crystal's electronic permittivity, and is half way between at 0.4 Å. Where a band edge is made of d levels whose shell isn't full, DD-RSH-CAM's gap can be far too wide: by 1 to 3 eV in the monoxides from MnO to NiO (Liu et al., 2020, J. Phys.: Condens. Matter 32, 015502). In our tests it is 0.7 eV too wide in TiO₂, whose shell is empty, and in LiCoO₂, whose cobalt has no moment, it is 6.5 eV where HSE06 gives 4.2.", "The remaining notes are on the crystal's structure and ground state.", "The gap in r²SCAN+rVV10 is typically 20 to 30% too narrow, by our tests."], "caution": "Some of these results are doubtful; see the notes after them.", "structure": {"cell": {"a": 8.421, "c": 13.869}, "sites": [["Ba", "4a", 0, 0, 0.25], ["Ba", "8h", 0.1612, 0.6612, 0], ["Ti", "4b", 0, 0.5, 0.25], ["S", "4c", 0, 0, 0], ["S", "16l", 0.1492, 0.6492, 0.3478]], "relaxed_in": "r²SCAN+rVV10", "starting_structure": "a measured one from the Crystallography Open Database"}, "values": {"stable_charges": null, "transition_levels": null}, "ground_state": {"method": "r²SCAN+rVV10", "program": "our DFT code", "energy_above_hull_meV_per_atom": 0, "magnetic_order": "none"}, "notes_on_the_results": {"notes": ["Its levels in DD-RSH-CAM aren't settled, since at a charge of −1 a carrier has a wide orbital, which in so small a cell gains up to 0.3 eV too much by exchange with itself.", "Counting from the valence-band top, the study from r²SCAN+rVV10's energies, in HSE06's gap of 2.2 eV, has (+1/0) at 1.55 eV. That puts (+1/0) 0.65 eV below HSE06's conduction-band bottom. That study's energy at a charge of 0 isn't plain r²SCAN's, whose self-interaction tends to spread a carrier. The trapped electron's energy is taken from its orbital, as calculated in the same structure without that carrier.", "These further numbers aren't settled. By DD-RSH-CAM's own states, at +1, 0 and −1, (+1/0) lies 0.84 eV below the conduction-band bottom, and (0/−1) lies 0.19 eV below the conduction-band bottom. The energy of so spread an electron depends on the cell. At its one k-point, the perfect crystal's lowest empty level lies 0.12 eV above the conduction-band bottom, and the electron gains up to 0.26 eV by exchange with itself."]}, "run_times": {"this_property": ["Our DFT code, r²SCAN DFPT permittivity and Born charges with their ground state (18 atoms, 32 k-points, further k-points of its own for the field's response): 24 s on 16 vCPUs (AMD EPYC).", "Our DFT code, RPA@r²SCAN dielectric matrix at one q-point with its ground state (18 atoms, 1 k-point, 2,051 empty bands, 150 eV screening cutoff): 50 s on 16 vCPUs (AMD EPYC).", "Our DFT code, DD-RSH-CAM single point (18 atoms, 3×3×3 k-mesh): 86 s on 16 vCPUs (AMD EPYC).", "Our DFT code, DD-RSH-CAM's screened stand-in single point with band energies (18 atoms, 3×3×3 k-mesh, bands at 3 k-points): 2.5 min on 16 vCPUs (AMD EPYC).", "Our DFT code, r²SCAN single point, 2 runs (18 atoms): 11 s (3×3×3 k-mesh) and 15 s (75 k-points) on 4 vCPUs (AMD EPYC).", "Our DFT code, r²SCAN single point with band energies (18 atoms, 3×3×3 k-mesh, bands at 38 k-points): 11 s on 16 vCPUs (AMD EPYC).", "Our DFT code, r²SCAN single point with band energies, 2 runs (18 atoms): 17 s (75 k-points, bands at 4 k-points) and 19 s (3×3×3 k-mesh, bands at 17 k-points) on 4 vCPUs (AMD EPYC).", "Our DFT code, HSE06 single point with band energies (18 atoms, 3×3×3 k-mesh, bands at 3 k-points): 1.9 min on 16 vCPUs (AMD EPYC).", "Our DFT code, r²SCAN DFPT Γ-point phonons, permittivity and Born charges with their ground state (18 atoms, 32 k-points, further k-points of its own for the field's response): 56 s on 16 vCPUs (AMD EPYC).", "pydefect, finite-size charge corrections, 18 runs: 3 to 6 s each on 4 vCPUs (AMD EPYC), summing to 62 s.", "Its runs, timed or not, include those on the perfect crystal, and the semilocal search for the defect's structures."]}}